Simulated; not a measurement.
{"formula": "TiFe", "space_group": "Pm-3m", "property": "sound speeds, the Debye temperature, and rough estimates of the thermal conductivity", "method": {"name": "Christoffel's equation for sound, starting from the crystal as relaxed in PBE+D3", "program": "dft", "run_in": "PBE+D3", "by_quantity": ["Debye temperature, longitudinal speed of sound, transverse speed of sound: PBE+D3, from the elastic constants"], "in_general": "The elastic constants, from strained cells in the ground state's own method, give the speeds and the Debye temperature. Cahill's model gives the conductivity of a glass, and Slack's formula a rough one for the crystal, with no scattering calculated and the anharmonicity guessed from Poisson's ratio. In our test on 51 measured crystals, with r²SCAN's elastic constants, Slack's was typically off by a factor of 2.6, either way. The ground state's own program gives the stresses. Our own scripts fit the elastic constants to them, and apply the published formulas."}, "structure": {"cell": {"a": 2.919}, "sites": [["Ti", "1a", 0, 0, 0], ["Fe", "1b", 0.5, 0.5, 0.5]], "relaxed_in": "PBE+D3", "starting_structure": "a measured one from the Crystallography Open Database"}, "values": {"longitudinal_sound_speed_of_a_polycrystal_in_km/s": 7.13, "shear_sound_speed_of_a_polycrystal_in_km/s": 3.94, "Debye_mean_of_the_sound_speeds_in_km/s": 4.36, "highest_sound_speed_in_any_direction_in_km/s": 7.74, "lowest_sound_speed_in_any_direction_in_km/s": 3.48, "acoustic_impedance_of_a_polycrystal_in_MRayl": 49.4, "Debye_temperature_from_the_elastic_constants_in_K": 560, "least_lattice_thermal_conductivity_at_300_K_by_Cahill's_model_in_W/(m_K)": 1.25, "lattice_thermal_conductivity_at_300_K_by_Slack's_formula_in_W/(m_K)": null}, "notes_on_the_results": {"notes": ["Sound, from the elastic constants by the DFT code's PBE+D3: in a polycrystal 7.13 km/s lengthwise and 3.94 in shear, from a bulk modulus of 209 GPa, a shear modulus of 108 GPa and a density of 6.92 g/cm³. Its acoustic impedance is 49.4 MRayl.", "The three waves' speeds in km/s are 7.74, 3.48 and 3.48 along a. Over all directions they range from 3.48 to 7.74.", "Debye temperature: 560 K, from a mean speed of 4.36 km/s, which is over the single crystal's directions and weights the slowest waves most.", "Cahill's model gives 1.25 W/(m K) at 300 K for the conductivity that its lattice would have as a glass, which is roughly the least that it could have.", "In PBE+D3 it is a metal, whose electrons carry and scatter heat, so Slack's estimate is left out."]}, "run_times": {"this_calculation": ["PBE+D3 relaxation in a fixed cell for the elastic constants, 2 runs (2 atoms, 28×28×28 k-mesh, 1 step): 7 to 10 s each on 16 vCPUs (Intel Xeon)."]}}